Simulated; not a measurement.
{"formula": "C10H12As2Cl4O2S2", "space_group": "P2_1/c", "property": "electric field gradients and quadrupole couplings", "method": {"name": "r²SCAN+rVV10", "program": "dft", "known_error": "In our tests on 74 crystals, 83 quadrupole couplings of various elements lay typically 10% from the measured ones, and within 25% four times in five, though small ones can be far off."}, "notes": ["The gradients are for atoms at rest. Vzz is the tensor's principal value of largest size. A coupling is the size of eQVzz/h, for the isotope's tabulated quadrupole moment Q (Stone, IAEA, INDC(NDS)-0833, 2021). A site's number counts its element's sites in the structure's order.", "Our tests had no ²H. Where water or a CH₃, NH₃ or NH₄ group turns, a measured coupling is an average, and can be far smaller.", "The remaining notes are on the crystal's structure and ground state.", "In a crystal of molecules, the gap in r²SCAN+rVV10 was typically 35 to 45% narrower than by G₀W₀ in our tests."], "structure": {"cell": {"a": 8.126, "b": 11.562, "c": 9.177, "beta": 106.8}, "sites": [["C", "4e", 0.027, 0.0724, 0.1261], ["C", "4e", 0.128, 0.5119, 0.4269], ["C", "4e", 0.1542, 0.0599, 0.0534], ["C", "4e", 0.2022, 0.1972, 0.3147], ["C", "4e", 0.2619, 0.5263, 0.3472], ["H", "4e", 0.1889, 0.2417, 0.4151], ["H", "4e", 0.2081, 0.5259, 0.2238], ["H", "4e", 0.2299, 0.2598, 0.2355], ["H", "4e", 0.2758, 0.1047, 0.0947], ["H", "4e", 0.3049, 0.1331, 0.348], ["H", "4e", 0.3584, 0.042, 0.8786], ["As", "4e", 0.2276, 0.6989, 0.7706], ["O", "4e", 0.0404, 0.1418, 0.2489], ["S", "4e", 0.3908, 0.659, 0.4016], ["Cl", "4e", 0.1077, 0.6245, 0.9422], ["Cl", "4e", 0.4579, 0.5852, 0.8328]], "relaxed_in": "r²SCAN+rVV10", "starting_structure": "a measured one from the Crystallography Open Database"}, "values": {"sites": {"C1": {"Vzz_1e21_V_per_m2": -3.23, "asymmetry": 0.46}, "C2": {"Vzz_1e21_V_per_m2": 1.84, "asymmetry": 0.48}, "C3": {"Vzz_1e21_V_per_m2": 2.04, "asymmetry": 0.12}, "C4": {"Vzz_1e21_V_per_m2": 4.81, "asymmetry": 0.07}, "C5": {"Vzz_1e21_V_per_m2": 3.07, "asymmetry": 0.36}, "H1": {"Vzz_1e21_V_per_m2": 2.78, "asymmetry": 0.1, "isotope": "2H", "quadrupole_coupling_size_MHz": 0.192, "highest_NQR_line_MHz": 0.149}, "H2": {"Vzz_1e21_V_per_m2": 2.71, "asymmetry": 0.02, "isotope": "2H", "quadrupole_coupling_size_MHz": 0.188, "highest_NQR_line_MHz": 0.142}, "H3": {"Vzz_1e21_V_per_m2": 2.67, "asymmetry": 0.08, "isotope": "2H", "quadrupole_coupling_size_MHz": 0.185, "highest_NQR_line_MHz": 0.142}, "H4": {"Vzz_1e21_V_per_m2": 2.83, "asymmetry": 0.09, "isotope": "2H", "quadrupole_coupling_size_MHz": 0.195, "highest_NQR_line_MHz": 0.151}, "H5": {"Vzz_1e21_V_per_m2": 2.67, "asymmetry": 0.09, "isotope": "2H", "quadrupole_coupling_size_MHz": 0.184, "highest_NQR_line_MHz": 0.142}, "H6": {"Vzz_1e21_V_per_m2": 2.71, "asymmetry": 0.04, "isotope": "2H", "quadrupole_coupling_size_MHz": 0.187, "highest_NQR_line_MHz": 0.142}, "As": {"Vzz_1e21_V_per_m2": -23.9, "asymmetry": 0.38, "isotope": "75As", "quadrupole_coupling_size_MHz": 180, "highest_NQR_line_MHz": 91.9}, "O": {"Vzz_1e21_V_per_m2": 16.9, "asymmetry": 0.78, "isotope": "17O", "quadrupole_coupling_size_MHz": 10.5, "highest_NQR_line_MHz": 2.87}, "S": {"Vzz_1e21_V_per_m2": -21.1, "asymmetry": 0.63, "isotope": "33S", "quadrupole_coupling_size_MHz": 35.5, "highest_NQR_line_MHz": 18.9}, "Cl1": {"Vzz_1e21_V_per_m2": 23.3, "asymmetry": 0.01, "Vzz_axis": "towards a neighbouring As", "isotope": "35Cl", "quadrupole_coupling_size_MHz": 46.0, "highest_NQR_line_MHz": 23.0}, "Cl2": {"Vzz_1e21_V_per_m2": 25.3, "asymmetry": 0.02, "Vzz_axis": "towards a neighbouring As", "isotope": "35Cl", "quadrupole_coupling_size_MHz": 50.0, "highest_NQR_line_MHz": 25.0}}}, "ground_state": {"method": "r²SCAN+rVV10", "program": "dft", "energy_above_hull_meV_per_atom": 154, "magnetic_order": "none"}, "notes_on_the_results": {"notes": ["By Löwdin's projections, Cl1's p orbital along the axis of Vzz holds 1.48 electrons, and the two across it 1.93 each on average; Cl2's p orbital along the axis of Vzz holds 1.47 electrons, and the two across it 1.93 each on average. These counts move charge from anions to cations, so they compare only between sites with like neighbours, and to about 0.03 electron. In our tests such counts followed large changes of a gradient, but not always those of about 10%."]}, "run_times": {"this_property": ["r²SCAN+rVV10 single point with electric field gradients (64 atoms, 48 k-points): 44 s on 16 vCPUs (Intel Xeon).", "r²SCAN+rVV10 single point (64 atoms, 48 k-points): 57 s on 16 vCPUs (Intel Xeon).", "Together these used 27 vCPU-minutes."]}}